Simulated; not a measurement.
{"formula": "CaSnS3", "space_group": "R-3", "property": "Bader charges", "method": {"name": "r²SCAN, with Bader's analysis of the density", "program": "our DFT code", "known_error": "In our tests on over 100 crystals, our DFT code's and VASP's mean charges of an element differed by 0.01 e in the median, and by about 0.3 e at most, in perchlorates, where our DFT code's match a calculation with all the electrons."}, "notes": ["A Bader charge is not an oxidation state: in a salt it's usually smaller, and in an alloy it also counts how the atoms share the space.", "Our own script averages the atoms' charges, and gives any maximum of the density on a bond between two like atoms of a non-metal or metalloid to those atoms.", "The values leave out spin–orbit coupling.", "The remaining notes are on the crystal's structure and ground state.", "The gap in r²SCAN is typically 20 to 30% too narrow, by our tests."], "structure": {"cell": {"a": 6.68, "c": 18.642}, "sites": [["Ca", "6c", 0, 0, 0.1431], ["Sn", "6c", 0, 0, 0.3421], ["S", "18f", 0.0166, 0.3812, 0.9214]], "relaxed_in": "r²SCAN", "starting_structure": "a calculated one from the Open Quantum Materials Database"}, "values": {"mean_charges_e": {"Ca": 1.54, "Sn": 1.74, "S": -1.09}, "mean_basin_volumes_Å3": {"Ca": 13.7, "Sn": 14.9, "S": 30.5}}, "ground_state": {"method": "r²SCAN", "program": "our DFT code", "energy_above_hull_meV_per_atom": 66, "magnetic_order": "none"}, "run_times": {"this_property": ["Our DFT code, r²SCAN single point with Bader charges (10 atoms, 196 k-points): 16 s on 4 vCPUs (AMD EPYC)."]}}